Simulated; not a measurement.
{"formula": "Eu2(SO4)3", "space_group": "R-3c", "property": "electric field gradients and quadrupole couplings", "method": {"name": "r²SCAN", "program": "dft", "known_error": "In our tests on 74 crystals, none a known magnet or with a U, 83 quadrupole couplings lay typically 10% from the measured ones, but small ones can be far off, and in four salts with nearly degenerate d orbitals Fe's Mössbauer splittings were mostly 1.6 to 3 times too large."}, "notes": ["The gradients are for atoms at rest. Vzz is the tensor's principal value of largest size. A coupling is the size of eQVzz/h, for the isotope's tabulated quadrupole moment Q (Stone, IAEA, INDC(NDS)-0833, 2021). A site's number counts its element's sites in the structure's order.", "Spin–orbit coupling is left out, which can move the gradients at and beside Eu. In our tests it moved some heavy elements' by next to nothing, and Bi's in Bi₂Se₃ by over half.", "The gradients are those of the magnetic state, whose order, uneven filling of the orbitals or slight distortion can give a site a gradient or an asymmetry that the structure's symmetry forbids. Where it makes a site's atoms differ, the largest is given. An NQR line leaves out the hyperfine field of that order, which would split it.", "The remaining notes are on the crystal's structure and ground state.", "r²SCAN puts Eu's filled 4f levels too high, which narrows the gap of a compound of divalent Eu or closes it, and its volume can be 5% too small. It also binds trivalent Eu too weakly, by about 0.6 eV for each Eu atom beyond its usual error, in our test against measurement.", "Beside the open 4f shell of trivalent Ce, Eu or Yb, the gap in r²SCAN usually opens at the 4f levels, and was 4 to 8 times too narrow in our tests on five oxides.", "r²SCAN can choose the wrong magnetic order, or give one to a crystal that really has none."], "caution": "The crystal's structure or ground state is in some doubt; see the notes after the results.", "values": {"sites": {"Eu": {"Vzz_1e21_V_per_m2": null}, "S": {"Vzz_1e21_V_per_m2": 0.45, "asymmetry": 0.18, "isotope": "33S", "quadrupole_coupling_size_MHz": 0.754, "highest_NQR_line_MHz": 0.379}, "O1": {"Vzz_1e21_V_per_m2": 13.8, "asymmetry": 0.01, "Vzz_axis": "towards a neighbouring S", "isotope": "17O", "quadrupole_coupling_size_MHz": 8.52, "highest_NQR_line_MHz": 2.55}, "O2": {"Vzz_1e21_V_per_m2": 13.7, "asymmetry": 0.07, "Vzz_axis": "towards a neighbouring S", "isotope": "17O", "quadrupole_coupling_size_MHz": 8.49, "highest_NQR_line_MHz": 2.54}}}, "structure": {"cell": {"a": 9.397, "c": 24.128}, "sites": [["Eu", "12c", 0, 0, 0.1431], ["S", "18e", 0.2838, 0, 0.25], ["O", "36f", 0.0293, 0.2087, 0.201], ["O", "36f", 0.0318, 0.2196, 0.9077]], "relaxed_in": "r²SCAN", "starting_structure": "a guess, made by putting other elements into another crystal's structure, and relaxing or resizing it with learned potentials"}, "ground_state": {"method": "r²SCAN", "program": "dft", "energy_above_hull_meV_per_atom": 24, "magnetic_order": "ferromagnetic"}, "notes_on_the_results": {"notes": ["In 10²¹ V/m², Vzz comes out as +0.46 (asymmetry 0.00) at Eu. That isn't given as a value, since the f shell isn't half full, and this calculation can't be relied on for which of its orbitals are filled.", "By Löwdin's projections, O1's p orbital along the axis of Vzz holds 1.45 electrons, and the two across it 1.78 each on average; O2's p orbital along the axis of Vzz holds 1.45 electrons, and the two across it 1.77 each on average. These counts move charge from anions to cations, so they compare only between sites with like neighbours, and to about 0.03 electron. In our tests such counts followed large changes of a gradient, but not always those of about 10%.", "The remaining notes are on the crystal's structure and ground state.", "The crystal lies 24 meV per atom above another structure of this formula, one built by analogy with a form of Sm₂S₃O₁₂, in space group C2/c.", "Its Eu has a moment of about 6 μB, which marks it as trivalent, or nearly so. The real trivalent ion has no moment in its ground state, since its orbital moment, which is left out here, cancels its spin. r²SCAN also puts its one empty majority-spin 4f level at or just above the Fermi level, which closes any real gap or makes it far too narrow."]}, "run_times": {"this_property": ["r²SCAN single point with electric field gradients (34 atoms, 4×4×4 k-mesh, spin-polarised): 2.1 min on 16 vCPUs (Intel Xeon).", "r²SCAN single point (34 atoms, 4×4×4 k-mesh, spin-polarised): 98 s on 16 vCPUs (Intel Xeon).", "Together these used 59 vCPU-minutes."]}}